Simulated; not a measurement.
{"formula": "CaMgSi2O6", "space_group": "C2/c", "property": "point defect", "of": {"defect": "Pr on Ca's site"}, "method": {"name": "r²SCAN supercell at one k-point, searched from several starting structures in PBEsol, corrected for its size, and set against HSE06's band edges, with the 4f electrons of Pr held in the core, as many as Pr³⁺ has", "program": "VASP 6.6.1, with our DFT code for the band edges and the permittivity, and pydefect 0.10.1 for the correction", "known_error": "This sort of defect wasn't checked systematically, but donors' levels deeper than 0.1 eV were 0.4 eV from measured ones on average, and anion vacancies' 0.6 eV; any level at which the 4f shell of Pr gains or loses an electron is missing, and so is any charge that needs one; formation energies were 0.5 eV off for Schottky and Frenkel pairs, nearly all in halides, and a like calculation of neutral oxygen vacancies was 0.8 eV off."}, "notes": ["Charges from +1 to −3 were calculated, in a supercell of 80 atoms whose images lie 9.8 Å apart. There, at one mean-value k-point, away from Γ, VASP relaxed 20 defect structures with PBEsol, and then, with r²SCAN, the best at each charge that the defect held. A relaxation stops, often at its first step in the second functional, once it is predicted to gain under 4 meV more in the first or 8 meV in the second, and that gain is counted. One that runs out of steps may have up to 50 meV left. The size correction (after Kumagai and Oba) uses a static permittivity of 7.3 to 9.5 by axis.", "The competing phases have Pr only as trivalent, so a real phase with another valence could raise the defect's least cost.", "The remaining notes are on the crystal's structure and ground state.", "The gap in r²SCAN is typically 20 to 30% too narrow, by our tests."], "caution": "Some of these results are doubtful; see the notes after them.", "structure": {"cell": {"a": 9.759, "b": 8.907, "c": 5.26, "beta": 105.98}, "sites": [["Ca", "4e", 0, 0.1993, 0.25], ["Mg", "4e", 0, 0.5913, 0.25], ["Si", "8f", 0.2136, 0.0935, 0.7691], ["O", "8f", 0.1157, 0.4123, 0.1425], ["O", "8f", 0.1382, 0.2505, 0.6798], ["O", "8f", 0.1494, 0.0174, 0.0028]], "relaxed_in": "r²SCAN", "starting_structure": "a measured one from the Crystallography Open Database"}, "values": {"host_band_gap_eV": 7.01, "stable_charges": null, "transition_levels": [{"charges": "+1/0", "above_valence_band_eV": null, "below_conduction_band_eV": null}], "formation_energy_with_fermi_level_at_valence_band_top_eV": {"+1": -4.0, "0": null}, "formation_energy_with_fermi_level_in_mid_gap_eV": -0.49, "growth_for_these_energies": {"favours_the_defect": "most", "chemical_potentials_from_elements_at_0_K_eV": {"Pr": -2.87, "Ca": -2.92}, "in_equilibrium_with": ["elemental Si", "solid MgSiO₃ from the Materials Project", "solid Pr₂Si₂O₇ from the Materials Project", "solid CaPr₄Si₃O₁₃ (structure by analogy)"]}, "unpaired_electrons_outside_4f_shells": {"+1": 0, "0": 1}}, "ground_state": {"method": "r²SCAN", "program": "our DFT code", "energy_above_hull_meV_per_atom": 0, "magnetic_order": "none"}, "notes_on_the_results": {"notes": ["Aligned by the mean electrostatic potential, HSE06's valence-band top lies 0.84 eV below r²SCAN's, and its conduction-band bottom 0.22 eV above r²SCAN's, whose gap is 5.95 eV with the supercell's settings. Unless it is said below, a deep level stays put while those edges move, so its depth changes by that edge's shift.", "The charges' crossing (+1/−2) lies 6.26 eV above the valence-band top.", "At a charge of +1, it has 8 O at 2.37 to 2.70 Å, where Ca had 8 O at 2.34 to 2.74 Å. At a charge of −2, with one unpaired electron and 50% of the atoms' spin on one Pr, it has 8 O at 2.37 to 2.88 Å, where Ca had 8 O at 2.34 to 2.74 Å, and one Si atom has moved 0.9 Å off its site. At a charge of −3, it has 7 O at 2.35 to 2.66 Å, where Ca had 8 O at 2.34 to 2.74 Å (of which 1 O is now 2.97 Å away), and one O atom has moved 1.0 Å away from the defect's site. At a charge of 0 the defect has the localised electron. 84% of its orbital is on one Pr. The Pr's 8 bonds to O, of 2.37 to 2.70 Å, lengthen by between 0.05 and 0.09 Å.", "At a charge of −1 it or the atoms near it can rearrange, but the best such structure that was found misses being stable by 0.59 eV where it comes nearest: it has 7 O at 2.36 to 2.68 Å, where Ca had 8 O at 2.34 to 2.74 Å (of which 1 O is now 3.03 Å away), and lies 0.3 Å off the site, and one O atom has moved 0.7 Å away from the defect's site.", "The following capture's numbers are only for information, and aren't settled, since the energy of one of its two charges isn't. At a charge of 0 the defect can capture a hole from the valence-band top, which frees 5.63 eV. The atoms then move, by 1.1 amu^½ Å in mass-weighted distance, and give 0.93 eV to phonons, so the emission peaks at 4.70 eV. Of that relaxation, 0.46 eV is the correction for the cell's size, mostly for the ions' polarisation beyond it. The motion and its forces are only those within the cell. By the forces that set off that motion, the phonons' mean energy is 79 meV, and so the Huang–Rhys factor is 12. That makes the band 0.64 eV wide at half its height in the cold, and 0.67 eV at 300 K. The two states' parabolas cross 5.9 eV up, which is the classical barrier to capture without light. Any error in HSE06's gap passes into these energies.", "At a charge of −3 at least one starting structure didn't settle, or rearranged the whole cell, and is left out. The 4f electrons of Pr are held in the core, so any band edge, level or trapping that they would bring is left out.", "At a charge of 0 the electron settles deeply on Pr, whose empty d levels r²SCAN may put far too low, so that charge's energy and levels aren't settled. The closed shell at a charge of −1 came out unstable beside a stable open one, from whose structure it wasn't started. So a lower form or spin of it may have been missed, and its energy and levels aren't settled. Whether a charge more negative than 0 is stable isn't known, since that turns on an energy that this method can't give.", "These numbers aren't settled, and are only for information. The charges that came out stable are +1, 0, −2 and −3. With the Fermi level at the valence-band top, the formation energy came out at 1.63 eV at a charge of 0, 8.80 eV at −1, 14.79 eV at −2 and 21.75 eV at −3. A localised carrier's energy is from an orbital of the distorted cell without it, and moves with its band edge from r²SCAN to HSE06. Counted from the valence-band top, the runs put the level (+1/0) at 5.63 eV, the level (0/−2) at 6.58 eV and the level (−2/−3) at 6.96 eV.", "O₂ is taken as no richer than at 1000 K and 1 bar, and all else is at 0 K. With the Fermi level less than 4.00 eV above the valence-band top its energy is below zero, so it would form until it had pushed the Fermi level back.", "Only the nearest neighbours are listed, so longer bonds may be left out. HSE06 often makes so wide a gap too narrow, by a few tenths of an eV or, in the widest, by over 2 eV, so levels may lie further from one edge or both than is given, and one just inside the true gap may be missed. The edges' error also passes into the formation energies of charged states, and of those with a shallow or localised carrier.", "The remaining notes are on the crystal's structure and ground state.", "Learned potentials relaxed some other structures of this formula and put them higher, and DFT didn't calculate them, so one may still be lower."]}, "run_times": {"this_property": ["Our DFT code, r²SCAN single point (20 atoms, 45 k-points): 6 s on 4 vCPUs (AMD EPYC).", "Our DFT code, HSE06 single point (20 atoms, 30 k-points): 35 s on 16 vCPUs (AMD EPYC).", "Our DFT code, r²SCAN single point with band energies (20 atoms, 90 k-points, bands at 4 k-points): 21 s on 4 vCPUs (AMD EPYC).", "Our DFT code, r²SCAN DFPT Γ-point phonons, permittivity and Born charges with their ground state (20 atoms, 45 k-points, further k-points of its own for the field's response): 82 s on 16 vCPUs (Intel Xeon).", "pydefect, finite-size charge corrections, 27 runs: 2 to 4 s each on 4 vCPUs (AMD EPYC), summing to 79 s.", "Its runs, timed or not, include those on the perfect crystal, and any on an element, but not those behind its hull of competing phases."]}}